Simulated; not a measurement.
{"material": "amorphous In₅₃Zn₄₇ oxide", "family": "amorphous oxide semiconductors", "design": {"base": "In", "second": "Zn", "second_percent": 47, "third": null, "third_percent": 0, "fourth": null, "fourth_percent": 0}, "nominal_atomic_percent": {"In": 23.4, "O": 55.85, "Zn": 20.75}, "method": "One cell of this glass, which learned potentials quenched from the melt and DFT then relaxed. One cell's values scatter about the glass's. Springs kept the hot anions from pairing. So fast a quench leaves more disorder than a real glass has, and the composition may really crystallise or unmix. VASP then calculated the cells in r²SCAN+rVV10 at one k-point, without spin. A cell counts as relaxed if no force is over 0.15 eV/Å. A learned potential proposes how the ions follow a strain or a field, and directions in which it slides are pinned. That can leave one cell's modulus a fifth too high. The moduli are Voigt's averages, an upper bound. Neighbours are counted within 1.32 times the cation's usual distance to its three nearest anions, and their means are over the cations. The mean bond length averages each kind of bond's median. The formation energy is from the elements' crystals and molecules, whose runs had their own cutoff and k-meshes, with no correction. The electrons' responses are plain r²SCAN's. ε∞ is from our DFT code, by perturbation theory on a 3×3×3 mesh, with the cells as VASP had relaxed them. The ions' part of κ is VASP's, with Born charges from a finite field at one k-point. The spectrum is VASP's, of independent electrons on a 3×3×3 mesh, with the empty bands raised by HSE06's shift. Tauc's line is fitted where α is 30,000 to 200,000 per cm, and no gap is given where it ends well below the cells' lowest transitions. The index is at 633 nm, from our DFT code's ε∞, with that spectrum's dispersion.", "check_against_measurements": {"summary": "Against measurements on dense films and bulk glasses of oxides and oxynitrides, this method's mean error, and its root-mean-square error in a change, were: density 1% low and 5% (45 cases); Young's modulus 18% low and 21% (29 cases); index 1% high and 3% (34 cases); dielectric constant κ 3% low and 37% (76 cases); Tauc gap 13% low and 23% (31 cases, and 1 with no value). Over amorphous materials of all sorts, they were 1% high and 2% for 50 bond lengths, and 1% high and 13% for 53 coordination numbers. No formation energy or thermal conductivity was compared. Those cases had ε∞ from VASP's finite field at one k-point, so the index and κ with our DFT code's ε∞ haven't been compared with measurements.", "properties": {"density": {"bar": "met", "least_change_taken_as_resolved": "12%"}, "Young's modulus": {"bar": "missed, with an error in a change of 21% (23% among films), against a bar of 11% and 64% for predicting no change", "least_change_taken_as_resolved": "26%"}, "refractive index": {"bar": "missed, with an error in a change of 4.1% among films, against a bar of 3.5% and 19% for predicting no change", "least_change_taken_as_resolved": "7%"}, "dielectric constant κ": {"bar": "missed, with an error in a change of 37% (45% among films), against a bar of 15% and 90% for predicting no change", "least_change_taken_as_resolved": "57%"}, "mean bond length": {"bar": "missed, with an error in a change of 2.7% among films, against a bar of 2% and 22% for predicting no change", "least_change_taken_as_resolved": "4%"}, "mean coordination number": {"bar": "missed, with an error in a change of 13% (15% among films), against a bar of 10% and 69% for predicting no change", "least_change_taken_as_resolved": "17%"}}}, "atoms_in_the_cell": {"In": 24, "O": 57, "Zn": 21}, "density_g_per_cm3": 6.477, "youngs_modulus_gpa": 100.937, "mean_coordination": 5.0, "mean_bond_length_angstrom": 2.092, "formation_energy_ev_per_atom": -1.687, "static_dielectric_constant": 15.309, "refractive_index": 2.215, "bulk_modulus_gpa": 115.169, "shear_modulus_gpa": 37.276, "electronic_dielectric_constant": 4.529, "hse06_gap_between_levels_at_gamma_ev": 2.118, "failures": [], "structure_from_the_learned_potential": {"cubic_cell_side_angstrom": 10.924, "positions_angstrom": {"In": [[9.234, 3.241, 4.814], [3.867, 4.844, 3.049], [7.995, 0.125, 4.841], [1.476, 9.558, 0.836], [2.576, 9.903, 8.736], [0.124, 0.638, 3.183], [4.679, 2.13, 9.238], [7.238, 7.89, 10.483], [1.164, 5.763, 5.543], [9.936, 6.282, 10.773], [7.882, 3.237, 10.079], [10.16, 0.041, 7.057], [7.125, 2.627, 7.136], [4.924, 10.705, 6.557], [3.974, 0.372, 2.987], [4.228, 7.605, 1.72], [9.507, 5.624, 7.686], [7.098, 8.388, 7.12], [7.524, 5.613, 2.116], [10.102, 0.722, 10.792], [2.047, 6.633, 10.825], [9.155, 7.513, 4.933], [5.923, 2.769, 4.141], [4.032, 7.806, 5.355]], "O": [[8.621, 7.405, 1.087], [5.938, 4.183, 2.508], [10.351, 2.512, 9.774], [9.071, 4.418, 3.111], [0.518, 8.067, 10.489], [0.949, 1.356, 7.183], [7.988, 6.62, 6.462], [7.24, 3.886, 5.354], [8.337, 1.652, 0.715], [2.114, 7.819, 1.794], [0.987, 2.182, 4.473], [3.4, 5.976, 9.341], [7.375, 6.901, 3.827], [5.682, 3.612, 10.536], [2.053, 7.571, 5.013], [2.321, 3.091, 9.937], [0.285, 2.385, 1.605], [9.093, 1.494, 3.558], [8.975, 7.331, 9.144], [3.533, 10.916, 4.975], [5.833, 1.304, 2.588], [6.844, 9.963, 0.022], [0.734, 9.477, 7.725], [3.351, 9.032, 10.552], [10.432, 7.76, 3.367], [1.359, 0.264, 10.265], [4.909, 6.173, 6.416], [4.34, 1.073, 0.137], [1.706, 5.075, 3.616], [4.139, 3.615, 4.692], [3.706, 8.772, 7.307], [10.669, 7.069, 6.393], [8.767, 9.42, 5.989], [5.129, 3.184, 7.543], [0.296, 10.466, 5.078], [8.183, 4.125, 8.225], [0.206, 5.368, 9.144], [3.705, 0.605, 8.095], [4.606, 6.793, 3.595], [8.612, 4.665, 0.456], [4.95, 9.501, 2.232], [9.411, 10.498, 9.091], [6.15, 7.576, 8.799], [6.604, 10.269, 7.693], [6.887, 1.7, 9.044], [2.067, 0.159, 2.192], [10.447, 4.369, 6.061], [10.424, 10.308, 1.501], [6.282, 1.165, 5.501], [7.83, 9.869, 3.048], [5.972, 6.704, 0.759], [5.805, 8.966, 5.37], [3.528, 5.63, 1.108], [0.603, 5.439, 0.948], [3.289, 2.706, 2.158], [8.892, 1.561, 6.311], [2.206, 4.451, 6.827]], "Zn": [[1.517, 3.254, 2.935], [1.887, 0.669, 5.552], [7.287, 0.263, 1.656], [0.851, 6.574, 2.682], [0.858, 8.754, 5.868], [0.944, 3.038, 6.276], [4.146, 4.346, 6.461], [5.157, 2.703, 1.257], [4.889, 10.141, 0.175], [9.325, 8.827, 2.183], [10.375, 8.684, 8.969], [2.019, 4.663, 8.731], [9.266, 2.994, 1.86], [4.417, 7.139, 8.183], [6.366, 8.6, 3.508], [0.464, 3.712, 10.924], [1.178, 1.853, 8.977], [4.893, 5.325, 10.643], [7.453, 10.826, 9.28], [2.453, 1.65, 0.633], [6.572, 5.771, 5.388]]}}, "structure_relaxed_by_dft": {"cubic_cell_side_angstrom": 10.892, "positions_angstrom": {"In": [[9.222, 3.227, 4.798], [3.856, 4.826, 3.031], [7.958, 0.121, 4.839], [1.468, 9.527, 0.85], [2.572, 9.857, 8.721], [0.103, 0.625, 3.173], [4.597, 2.166, 9.222], [7.216, 7.874, 10.454], [1.154, 5.759, 5.529], [9.911, 6.276, 10.74], [7.799, 3.239, 10.067], [10.127, 0.046, 7.039], [7.092, 2.625, 7.12], [4.904, 10.679, 6.557], [3.967, 0.368, 2.982], [4.211, 7.592, 1.709], [9.475, 5.604, 7.666], [7.076, 8.343, 7.12], [7.512, 5.602, 2.113], [10.096, 0.741, 10.75], [2.041, 6.616, 10.792], [9.123, 7.504, 4.932], [5.92, 2.758, 4.127], [4.023, 7.807, 5.322]], "O": [[8.601, 7.379, 1.086], [5.937, 4.175, 2.503], [10.393, 2.496, 9.692], [9.067, 4.425, 3.109], [0.512, 8.049, 10.454], [0.956, 1.338, 7.14], [7.963, 6.583, 6.442], [7.229, 3.87, 5.337], [8.317, 1.66, 0.687], [2.101, 7.795, 1.799], [0.939, 2.182, 4.454], [3.388, 5.961, 9.31], [7.36, 6.882, 3.813], [5.655, 3.617, 10.508], [2.049, 7.555, 4.982], [2.43, 3.048, 9.857], [0.282, 2.353, 1.566], [9.041, 1.493, 3.531], [8.943, 7.315, 9.105], [3.521, 10.852, 4.961], [5.826, 1.292, 2.589], [6.84, 9.929, 0.039], [0.743, 9.46, 7.701], [3.353, 8.978, 10.532], [10.402, 7.73, 3.367], [1.374, 0.249, 10.247], [4.89, 6.169, 6.377], [4.323, 1.067, 0.148], [1.706, 5.054, 3.614], [4.13, 3.595, 4.669], [3.693, 8.75, 7.282], [10.64, 7.063, 6.394], [8.737, 9.398, 6.002], [5.096, 3.177, 7.516], [0.266, 10.431, 5.047], [8.151, 4.115, 8.221], [0.219, 5.348, 9.127], [3.67, 0.611, 8.083], [4.597, 6.776, 3.578], [8.597, 4.654, 0.449], [4.938, 9.479, 2.23], [9.394, 10.478, 9.067], [6.142, 7.478, 8.783], [6.539, 10.199, 7.728], [6.829, 1.701, 9.019], [2.056, 0.15, 2.209], [10.412, 4.373, 6.049], [10.387, 10.28, 1.485], [6.251, 1.159, 5.504], [7.819, 9.84, 3.053], [5.961, 6.7, 0.773], [5.808, 8.953, 5.358], [3.516, 5.615, 1.102], [0.603, 5.414, 0.947], [3.277, 2.706, 2.155], [8.862, 1.565, 6.296], [2.192, 4.444, 6.8]], "Zn": [[1.494, 3.245, 2.917], [1.878, 0.657, 5.516], [7.283, 0.267, 1.655], [0.851, 6.549, 2.683], [0.854, 8.732, 5.847], [0.926, 3.031, 6.269], [4.128, 4.345, 6.431], [5.144, 2.691, 1.255], [4.887, 10.117, 0.17], [9.297, 8.803, 2.18], [10.344, 8.658, 8.921], [2.029, 4.638, 8.703], [9.233, 2.994, 1.856], [4.402, 7.108, 8.146], [6.344, 8.572, 3.483], [0.424, 3.721, 10.865], [1.253, 1.822, 8.928], [4.891, 5.342, 10.606], [7.438, 10.817, 9.266], [2.431, 1.637, 0.649], [6.55, 5.748, 5.356]]}}, "run_times": ["melt and quench on the learned potential PET-MAD-S 1.6, 2 runs (102 atoms): 9,605 to 13,929 s each on 4 vCPUs (AMD EPYC).", "r²SCAN response to a field in our DFT code, 4 runs (102 to 104 atoms): 31 to 33 s each on one H100."]}